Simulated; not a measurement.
{"formula": "La10Ga5Br4", "space_group": "I4/mcm", "property": "electric field gradients and quadrupole couplings", "method": {"name": "r²SCAN+rVV10", "program": "dft", "known_error": "These runs use the DFT code's usual PAW data, as the ground state did."}, "notes": ["The gradients are for atoms at rest. Vzz is the tensor's principal value of largest size. A coupling is the size of eQVzz/h, for the isotope's tabulated quadrupole moment Q (Stone, IAEA, INDC(NDS)-0833, 2021). A site's number counts its element's sites in the structure's order.", "The gradients are those of the magnetic state, whose order, uneven filling of the orbitals or slight distortion can give a site a gradient or an asymmetry that the structure's symmetry forbids. Where it makes a site's atoms differ, the largest is given. An NQR line leaves out the hyperfine field of that order, which would split it."], "caution": "Some of these results are doubtful; see the notes after them.", "structure": {"cell": {"a": 8.185, "c": 32.384}, "sites": [["La", "8f", 0, 0, 0.1545], ["La", "16l", 0.1676, 0.6676, 0.2028], ["La", "16l", 0.1703, 0.6703, 0.0734], ["Ga", "4a", 0, 0, 0.25], ["Ga", "16l", 0.1218, 0.6218, 0.3652], ["Br", "8f", 0, 0, 0.056], ["Br", "8h", 0.3568, 0.8568, 0]], "relaxed_in": "r²SCAN+rVV10", "starting_structure": "a measured one from the Crystallography Open Database"}, "values": {"sites": {"La1": {"Vzz_1e21_V_per_m2": -3.35, "asymmetry": 0.0, "isotope": "139La", "quadrupole_coupling_size_MHz": 16.7, "highest_NQR_line_MHz": 3.57}, "La2": {"Vzz_1e21_V_per_m2": 4.19, "asymmetry": 0.93, "isotope": "139La", "quadrupole_coupling_size_MHz": 20.9, "highest_NQR_line_MHz": 4.06}, "La3": {"Vzz_1e21_V_per_m2": -8.28, "asymmetry": 0.52, "isotope": "139La", "quadrupole_coupling_size_MHz": 41.3, "highest_NQR_line_MHz": 8.59}, "Ga1": {"Vzz_1e21_V_per_m2": -6.97, "asymmetry": 0.0, "isotope": "69Ga", "quadrupole_coupling_size_MHz": 28.8, "highest_NQR_line_MHz": 14.4}, "Ga2": {"Vzz_1e21_V_per_m2": 4.33, "asymmetry": 0.2, "isotope": "69Ga", "quadrupole_coupling_size_MHz": 17.9, "highest_NQR_line_MHz": 9.01}, "Br1": {"Vzz_1e21_V_per_m2": -7.37, "asymmetry": 0.0, "Vzz_axis": "along c (towards a neighbouring La)", "isotope": "79Br", "quadrupole_coupling_size_MHz": 55.0, "highest_NQR_line_MHz": 27.5}, "Br2": {"Vzz_1e21_V_per_m2": 7.12, "asymmetry": 0.68, "Vzz_axis": "along c", "isotope": "79Br", "quadrupole_coupling_size_MHz": 53.1, "highest_NQR_line_MHz": 28.5}}}, "ground_state": {"method": "r²SCAN+rVV10", "program": "dft", "energy_above_hull_meV_per_atom": 0, "magnetic_order": "ferromagnetic", "kind_of_order_is_decided_in_this_method": false}, "notes_on_the_results": {"notes": ["By Löwdin's projections in the DFT code, Br1's p orbital along the axis of Vzz holds 1.80 electrons, and the two across it 1.72 each on average; Br2's p orbital along the axis of Vzz holds 1.74 electrons, and the two across it 1.82 each on average. These counts move charge from anions to cations, so they compare only between sites with like neighbours, and to about 0.03 electron. In our tests an imbalance of under 0.2 electron followed the gradient poorly.", "At La1, La2, La3, Ga1 and Ga2, a coarser mesh of k-points may change the gradient by up to a quarter, or by 0.04 × 10²¹ V/m² where it is small.", "Where the asymmetry is near 1, Vzz's sign and axis say little.", "The remaining notes are on the crystal's structure and ground state.", "The magnetic order is undecided, since a rougher run with opposed spins, which are slight within the atomic spheres, ended near or below parallel spins and wasn't followed up. DFT often gives a metal weak moments that the real one lacks, so this one's may not be real."]}, "run_times": {"this_property": ["r²SCAN+rVV10 single point with electric field gradients (38 atoms, 100 k-points, spin-polarised): 3.4 min on 16 vCPUs (Intel Xeon).", "r²SCAN+rVV10 single point with electric field gradients on a coarser k-mesh as a check (38 atoms, 75 k-points, spin-polarised): 3.7 min on 16 vCPUs (Intel Xeon).", "r²SCAN+rVV10 single point, 2 runs (38 atoms, 100 k-points, spin-polarised): 3.7 to 5.9 min each on 16 vCPUs (AMD EPYC).", "Together these used 4.5 vCPU-hours."]}}